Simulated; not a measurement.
{"material": "P4₂/mnm IrO₂(101) on Fm-3m Rh(111)", "family": "joints between two conductors", "design": {"substrate": "Rh", "film": "IrO2", "fit": 1}, "method": "One abrupt interface between two stoichiometric slabs in vacuum, at 0 K, with the film strained to the substrate. Indices are on the axes of each space group's standard setting. Each crystal was relaxed beforehand in r²SCAN+rVV10 in VASP. The learned potential PET-MAD ranked its faces and endings, and with D3 chose the arrangement, and but for magnetic metals and some other magnets set the film's thinning and inner displacements and each slab's far face, which DFT holds as they are. r²SCAN+rVV10 in our DFT code (PAW, 480 eV, dipole correction) relaxed up to 6 Å on each side of the interface, and the same atoms of each slab alone, for up to three pairs of endings. The values are those of the pair with the highest work of separation less the cost of its two cuts, which is the potential's less what the bare slabs gain in DFT.", "check_against_measurements": {"summary": "The works were compared with published values for 30 pairs. The 6 pairs of solid elements, whose values rest on estimated surface energies, were 0.27 J/m² off (root mean square), but the 24 of a metal on a carbide, nitride or boride, mostly measured as liquid drops and then raised by 28% (the median by which the solid metals' calculated surface energies exceed their liquids' measured surface tensions), were 1.3 J/m² too high on average, and their differences hardly beat predicting none (1.15 against 1.26 J/m²). The work functions of 41 faces, nearly all of elements, were 0.31 eV off, and 0.11 eV too low on average. Works between other compounds, and the distance, are unchecked. About a fifth of the library was added after this comparison: most of its magnets, ordered alloys and semimetals, every crystal of over 24 atoms, and those with Pr, Nd or a noble gas.", "properties": {"work of separation": {"bar": "missed, with an error in a change of 1.18 J/m², against a bar of 0.45 and 1.44 for predicting no change", "least_change_taken_as_resolved": "1.45 J/m²"}, "contact potential": {"bar": "missed, with an error in a change of 0.41 eV, against a bar of 0.30 and 0.82 for predicting no change", "least_change_taken_as_resolved": "0.45 eV"}}}, "warnings": ["Nothing tests how far the two crystals would react in time, or whether this interface could be grown. Other faces, endings or oxygen contents can give very different values."], "substrate": {"formula": "Rh", "space_group": "Fm-3m", "lattice_lengths_A": [3.795, 3.795, 3.795], "face": "(111)", "cells_in_the_ending": 1, "outer_planes_before_relaxing": "Rh, Rh at 2.2 Å", "bare_work_function_eV": 5.22}, "film": {"formula": "IrO2", "space_group": "P4_2/mnm", "lattice_lengths_A": [4.47, 4.47, 3.159], "face": "(101)", "cells_in_the_ending": 1, "outer_planes_before_relaxing": "O₂, Ir₂ at 0.8 Å, O₂ at 1.6 Å, O₂ at 2.6 Å", "on_the_relaxed_bare_face": "each element's outermost atom lies at a depth of 0.0 Å for O and 0.7 Å for Ir", "note": "The lattice lengths are the unstrained crystal's, and the bare levels the strained film's.", "bare_work_function_eV": 5.32}, "fit": "1 cell of IrO₂(101) on 4 of Rh(111), with [010] along [1-21], in 24.9 Å² and 54 atoms; the film is strained by +4.0% and −2.0% in the plane and −0.8% along its normal", "values": {"work_of_separation_J_per_m2": 3.13, "shortest_distance_across_A": 1.96, "contact_potential_eV": 0.1}, "standard_errors": {}, "definitions": {"work_of_separation_J_per_m2": "The energy to part the interface into two relaxed slabs, with the film still strained.", "shortest_distance_across_A": "The shortest distance between an atom of the substrate and one of the film.", "contact_potential_eV": "The film's work function less the substrate's, on the bare faces that join."}, "search": ["the learned potential PET-MAD, with D3's dispersion, relaxed 32 placings, and has a work of separation of 3.27 J/m² for this one", "IrO₂ ends, before relaxing and in one cell of its face, in O₂, Ir₂ at 0.8 Å, O₂ at 1.6 Å, O₂ at 2.6 Å"], "other_endings": [], "bonding": "shortest distance across 1.96 Å (O–Rh, the film's atom first); contacts within 1.17 times their covalent radii and 0.7 Å of both atoms' shortest: O–Rh 8.0 per nm² at 1.96–1.97 Å, Ir–Rh 8.0 per nm² at 2.65–2.71 Å", "structure": {"cell_A": [[0.0, 4.647, 0.0], [-5.366, 0.0, 0.0], [0.0, 0.0, 38.4]], "symbols": "Rh Rh Rh Rh Rh Rh Rh Rh Rh Rh Rh Rh Rh Rh Rh Rh Rh Rh Rh Rh Rh Rh Rh Rh O O Ir Ir O O O O Ir Ir O O O O Ir Ir O O O O Ir Ir O O O O Ir Ir O O", "substrate_atoms": 24, "positions_from_the_learned_potential_A": [[-1.34, 0.77, 7.01], [-2.68, 1.55, 9.14], [-2.68, 0.0, 11.31], [-1.33, 0.78, 13.5], [-2.68, 1.53, 15.67], [-2.66, 0.05, 17.98], [-2.68, 3.1, 7.01], [-4.02, 3.87, 9.14], [-4.02, 2.33, 11.31], [-2.68, 3.11, 13.53], [-4.02, 3.89, 15.72], [-4.03, 2.28, 17.75], [-4.02, 0.77, 7.01], [-5.37, 1.55, 9.14], [-5.36, 0.0, 11.31], [-4.01, 0.78, 13.48], [-0.0, 1.54, 15.65], [-5.35, 4.58, 18.0], [-5.36, 3.1, 7.01], [-1.34, 3.87, 9.14], [-1.34, 2.33, 11.31], [-5.36, 3.11, 13.5], [-1.33, 3.9, 15.7], [-1.35, 2.33, 17.75], [-4.29, 0.26, 31.39], [-1.61, 4.32, 31.39], [-3.16, 3.56, 30.63], [-0.48, 1.01, 30.63], [-2.16, 1.99, 29.91], [-4.84, 2.57, 29.91], [-0.77, 0.29, 28.84], [-3.46, 4.28, 28.84], [-5.11, 3.43, 28.12], [-2.42, 1.14, 28.12], [-4.06, 1.98, 27.34], [-1.37, 2.59, 27.34], [-2.68, 0.23, 26.34], [-0.0, 4.34, 26.33], [-1.59, 3.45, 25.55], [-4.28, 1.12, 25.55], [-0.53, 1.99, 24.78], [-3.22, 2.58, 24.78], [-4.51, 0.26, 23.76], [-1.82, 4.31, 23.76], [-3.45, 3.45, 22.99], [-0.76, 1.12, 22.99], [-2.39, 1.98, 22.27], [-5.07, 2.58, 22.26], [-1.01, 0.24, 21.18], [-3.69, 4.33, 21.18], [-5.28, 3.46, 20.4], [-2.6, 1.1, 20.4], [-4.15, 2.06, 19.7], [-1.46, 2.51, 19.7]], "relaxed_positions_A": [[-1.34, 0.77, 7.01], [-2.68, 1.55, 9.14], [-2.68, 0.0, 11.31], [-1.33, 0.78, 13.49], [-2.68, 1.54, 15.66], [-2.67, 0.03, 17.98], [-2.68, 3.1, 7.01], [-4.02, 3.87, 9.14], [-4.02, 2.33, 11.31], [-2.68, 3.11, 13.53], [-4.02, 3.89, 15.72], [-4.04, 2.3, 17.77], [-4.02, 0.77, 7.01], [-5.37, 1.55, 9.14], [-5.36, 0.0, 11.31], [-4.02, 0.78, 13.48], [-0.0, 1.55, 15.66], [-5.36, 4.62, 17.97], [-5.36, 3.1, 7.01], [-1.34, 3.87, 9.14], [-1.34, 2.33, 11.31], [-5.36, 3.11, 13.49], [-1.33, 3.9, 15.7], [-1.34, 2.34, 17.77], [-4.29, 0.24, 31.38], [-1.61, 4.31, 31.38], [-3.16, 3.55, 30.62], [-0.48, 0.99, 30.62], [-2.16, 1.98, 29.9], [-4.84, 2.56, 29.9], [-0.77, 0.28, 28.83], [-3.45, 4.26, 28.83], [-5.11, 3.41, 28.11], [-2.42, 1.13, 28.11], [-4.06, 1.97, 27.32], [-1.37, 2.57, 27.33], [-2.68, 0.22, 26.32], [0.0, 4.32, 26.32], [-1.59, 3.43, 25.54], [-4.27, 1.11, 25.54], [-0.53, 1.98, 24.77], [-3.21, 2.57, 24.77], [-4.5, 0.25, 23.76], [-1.82, 4.29, 23.76], [-3.44, 3.43, 22.99], [-0.76, 1.11, 22.99], [-2.39, 1.96, 22.27], [-5.07, 2.58, 22.27], [-1.0, 0.23, 21.2], [-3.68, 4.29, 21.19], [-5.29, 3.44, 20.41], [-2.6, 1.08, 20.41], [-4.17, 2.01, 19.72], [-1.48, 2.5, 19.72]], "largest_force_eV_per_A": 0.024}, "run_times": ["structure search with the learned potential PET-MAD and D3 (54 atoms): 127 s on 16 vCPUs (Intel Xeon).", "r²SCAN+rVV10 relaxation of a slab in our DFT code, 3 runs (24 to 54 atoms): 28 to 237 s each on 16 vCPUs (Intel Xeon).", "r²SCAN+rVV10 single point of a slab in our DFT code, 3 runs (24 to 54 atoms): 28 to 192 s each on 16 vCPUs (Intel Xeon)."]}